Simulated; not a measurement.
{"formula": "CuSb3(PO4)6", "space_group": "R3", "property": "lattice thermal conductivity", "of": {"temperature_K": 300}, "method": {"name": "the phonons' Boltzmann equation with three-phonon, four-phonon and isotope scattering but none by spins, and wave-like tunnelling between branches, on forces from r²SCAN", "program": "The DFT code, phono3py 4.13 and FourPhonon 1.3, with our own scripts for the force constants", "known_error": "In our test of r²SCAN near 300 K on 44 crystals that are bonded in three dimensions, it lay typically 13% above single crystals' measured values and 50% above polycrystals', and one in ten was off by a factor of 2. None of those was a metal or a magnet, or held hydrogen."}, "notes": ["The crystal is taken as perfectly ordered, and any mixing of its elements on one kind of site, as in a solid solution, would usually lower the conductivity, and greatly if their masses differ widely.", "The conductivity is a mean over directions, for the perfect lattice as it is at 0 K, whether or not that survives to this temperature.", "The force constants were fitted to the forces in 92 randomly displaced supercells, with Born charges found by perturbation theory with PBEsol+U, on the crystal as relaxed in that, with a U of 7 eV on Cu.", "The forces are those of the ferromagnetic state that was calculated, at 0 K. Heat that the spins carry is left out, and so is their scattering of phonons. That scattering would lower the lattice's part, above all where the spins are disordered. In our test at 300 K, MnF₂, MnO and MnTe, and NiO and Fe₂O₃ with a U, came out at 0.7 to 1.4 times their measured conductivities, but Cr₂O₃ at 3.4 times.", "The strongest bonds set the cubic forces' share, which says little of a loosely held atom.", "The carriers' medians are weighted by the heat that each mode carries, and that of the free path needn't be the product of the other two. These medians follow whichever modes still carry the heat, so more scattering can raise them.", "Branches are counted from the lowest at each wavevector.", "The phonons' mesh has 225 wavevectors, and a listed mode's share of the heat is that of all its equivalent wavevectors together. The modes nearest Γ also stand for the longer waves that the mesh misses, so their shares, and those of the lowest frequencies, depend on the mesh. The four-phonon rates are sampled at random, so the lifetime and share of a mode that is scattered mostly that way can be far off.", "Tunnelling between branches is in the conductivity, and is left out of the shares of the heat and of the medians.", "An element's sites are numbered in the order in which the structure lists them.", "The heat capacity and the diffusivity too are the vibrations' alone.", "Wavevectors q are in the reciprocal axes of the conventional cell.", "The values leave out spin–orbit coupling.", "The remaining notes are on the crystal's structure and ground state.", "r²SCAN can choose the wrong magnetic order, or give one to a crystal that really has none."], "caution": "The crystal's structure or ground state is in some doubt; see the notes after the results.", "values": {"conductivity_W_per_m_K": 1.8, "conductivity_by_axis_W_per_m_K": {"a": 1.9, "b": 1.9, "c": 1.7}, "isotopically_pure_conductivity_W_per_m_K": 1.8, "conductivity_in_100_nm_grains_W_per_m_K": 1.6, "conductivity_by_axis_within_one_100_nm_grain_W_per_m_K": {"a": 1.6, "b": 1.6, "c": 1.6}, "frequency_below_which_heat_is_carried_in_100_nm_grains_cm-1": {"50%": 65, "90%": 237}, "percent_of_heat_by_the_lowest_three_branches_in_100_nm_grains": 54, "lattice_thermal_diffusivity_mm2_per_s": 0.88, "isochoric_heat_capacity_MJ_per_m3_K": 2.07, "heat_carriers": {"median_free_path_nm": 10, "median_speed_km_per_s": 2.8, "median_lifetime_ps": 3.9, "percent_of_heat_capacity_that_carries_half_the_heat": 0.69}, "frequency_below_which_heat_is_carried_cm-1": {"50%": 58, "90%": 209}, "percent_of_heat_by_frequency_cm-1": {"0 to 50": 38, "50 to 100": 29, "100 to 150": 14, "150 to 200": 7, "200 to 250": 4, "250 to 300": 3, "over 300": 5}, "percent_of_heat_by_branch": {"1": 20, "2": 27, "3": 14, "4": 4, "5": 3, "6": 2, "7 to 102": 31}, "modes_that_carry_the_most_heat": [{"branch": 2, "at": "q = (1/5, 0, 0)", "equivalent_wavevectors": 6, "frequency_cm-1": 37, "speed_km_per_s": 3.9, "lifetime_ps": 13, "percent_of_heat": 8.0}, {"branch": 3, "at": "q = (1/5, 0, 0)", "equivalent_wavevectors": 6, "frequency_cm-1": 55, "speed_km_per_s": 5.4, "lifetime_ps": 4.8, "percent_of_heat": 5.8}, {"branch": 1, "at": "q = (1/5, 0, 0)", "equivalent_wavevectors": 6, "frequency_cm-1": 33, "speed_km_per_s": 3.6, "lifetime_ps": 9.2, "percent_of_heat": 4.9}, {"branch": 2, "at": "q = (0, 1/5, 1/3)", "equivalent_wavevectors": 6, "frequency_cm-1": 37, "speed_km_per_s": 3.4, "lifetime_ps": 13, "percent_of_heat": 4.8}, {"branch": 1, "at": "q = (0, 1/5, 1/3)", "equivalent_wavevectors": 6, "frequency_cm-1": 32, "speed_km_per_s": 3.0, "lifetime_ps": 13, "percent_of_heat": 4.0}, {"branch": 2, "at": "q = (1/5, 0, 1/3)", "equivalent_wavevectors": 6, "frequency_cm-1": 42, "speed_km_per_s": 3.9, "lifetime_ps": 7.0, "percent_of_heat": 3.6}, {"branch": 1, "at": "q = (1/5, 0, 1/3)", "equivalent_wavevectors": 6, "frequency_cm-1": 35, "speed_km_per_s": 3.4, "lifetime_ps": 6.4, "percent_of_heat": 2.5}, {"branch": 3, "at": "q = (1/5, 0, 1/3)", "equivalent_wavevectors": 6, "frequency_cm-1": 58, "speed_km_per_s": 4.3, "lifetime_ps": 3.6, "percent_of_heat": 2.2}], "heat_capacity_weighted_anharmonic_linewidth_percent_of_frequency": 2.3, "cubic_forces_at_classical_thermal_displacements_percent_of_harmonic": 13, "four_phonon_percent_of_heat_carrying_phonons_scattering": 31, "tunnelling_percent_of_conductivity": 28}, "structure": {"cell": {"a": 8.249, "c": 22.212}, "sites": [["Cu", "3a", 0, 0, -0.0001], ["Sb", "3a", 0, 0, 0.2087], ["Sb", "3a", 0, 0, 0.4937], ["Sb", "3a", 0, 0, 0.7016], ["P", "9b", 0.0036, 0.2839, 0.0983], ["P", "9b", 0.0052, 0.7126, 0.6022], ["O", "9b", 0.0324, 0.2022, 0.4404], ["O", "9b", 0.0849, 0.2223, 0.752], ["O", "9b", 0.0887, 0.2221, 0.0501], ["O", "9b", 0.1347, 0.6661, 0.208], ["O", "9b", 0.1439, 0.4616, 0.8266], ["O", "9b", 0.1657, 0.7001, 0.9292], ["O", "9b", 0.1963, 0.7526, 0.3177], ["O", "9b", 0.2011, 0.7589, 0.6155]], "relaxed_in": "r²SCAN", "starting_structure": "a calculated one from the Alexandria database"}, "ground_state": {"method": "r²SCAN", "program": "dft", "energy_above_hull_meV_per_atom": 0, "magnetic_order": "ferromagnetic", "kind_of_order_is_decided_in_this_method": false}, "notes_on_the_results": {"notes": ["The conductivity would be 45% higher without four-phonon scattering, and unchanged in the relaxation-time approximation.", "Our own correction for the longest sound waves, which phono3py's mesh samples poorly, gives 12% of the conductivity.", "The grains' walls are taken to scatter every phonon. The conductivity in grains includes 0.52 W/(m K) of tunnelling, which was calculated again with the walls' scattering added to the modes' widths. The values by axis within one grain include tunnelling.", "Tunnelling isn't calculated again for the mean values without four-phonon scattering and with one isotope of each element, but is held at 0.52 W/(m K).", "By the fitted force constants, the lowest optical mode at Γ is 82 cm⁻¹, with 85% of its kinetic energy on O (20% on O7 and 17% on O3); and the lowest mode of the waves that double the cell, at q = (1/2, 0, 1/2), is 54 cm⁻¹, with 62% of its kinetic energy on O (13% on O4 and 12% on O5), 21% on Sb (11% on Sb3) and 11% on P. A mode can be low because its atoms are heavy, so these shares needn't show which atom is held most loosely.", "A separate calculation of its harmonic spectrum, by frozen waves, found no imaginary mode at its own wavevectors.", "The remaining notes are on the crystal's structure and ground state.", "Learned potentials relaxed some other structures of this formula and put them higher, and DFT didn't calculate them, so one may still be lower.", "The magnetic order is undecided, since the lowest states are too close to rank with confidence. The spins lie 8.2 Å or more apart and hardly couple, so they would be paramagnetic at all but the lowest temperatures.", "Without a U, the gap in r²SCAN of a compound with moments on an open d shell can be several times too narrow."]}, "run_times": {"this_property": ["Drawing of randomly displaced supercells: 6 s on 4 vCPUs (Intel Xeon).", "r²SCAN single point, 96 runs (spin-polarised): from 20 s (102 atoms, 4 k-points) to 3.2 min (170 atoms, 4 k-points) on 16 vCPUs, summing to 98 min.", "PBEsol+U single point (34 atoms, 25 k-points, spin-polarised): 28 s on 4 vCPUs (AMD EPYC).", "PBEsol+U single point (34 atoms, 98 k-points, spin-polarised): 24 s on 16 vCPUs (AMD EPYC).", "PBEsol+U relaxation (34 atoms, 25 k-points, spin-polarised, 7 steps): 17 s on 16 vCPUs (AMD EPYC).", "PBEsol+U single point with band energies, 3 runs (34 atoms, 98 k-points, spin-polarised): from 24 s (bands at 7 k-points) to 52 s (bands at 45 k-points) on 16 vCPUs, summing to 1.9 min.", "PBEsol+U DFPT permittivity and Born charges with their ground state (34 atoms, 4×4×4 k-mesh, further k-points of its own for the field's response, spin-polarised): 1.7 min on 16 vCPUs (Intel Xeon).", "phono3py and FourPhonon, phonon Boltzmann transport with three-phonon scattering and randomly sampled four-phonon processes, after a fit of force constants to given forces (34 atoms, 225 three-phonon q-points): 14 min on 16 vCPUs (AMD EPYC).", "Together these used 31 vCPU-hours."]}}